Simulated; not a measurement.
{"formula": "SrZnOSe", "space_group": "P6_3mc", "property": "relaxed structure and formation energy", "method": {"name": "r²SCAN", "program": "dft", "known_error": "On compounds other than oxides and halides in our tests, it missed measured formation enthalpies by 0.06 eV per atom and volumes by 1.6% on average. Its competing phases and elements may have used any of our builds. Put on one zero, their energies agreed within 0.13 meV per atom in nine of ten, but about one magnetic run in fifty ended in another state."}, "notes": ["A learned potential took the relaxation's first steps, and DFT finished it. No distortion of lower symmetry was looked for, except any that an order of spins or orbitals brings, so the crystal may be unstable against one.", "The hull is built from a list of measured and predicted phases of these elements, in the same method. Most of those were relaxed by a learned potential and then loosely by DFT, which in a few left the potential's cell as it was.", "Our list of phases has no other structure of this formula, so none was compared.", "The gap in r²SCAN is typically 20 to 30% too narrow, by our tests."], "structure": {"cell": {"a": 4.019, "c": 11.812}, "sites": [["Sr", "2b", "1/3", "2/3", 0], ["Zn", "2a", 0, 0, 0.2188], ["O", "2a", 0, 0, 0.059], ["Se", "2b", "1/3", "2/3", 0.298]], "relaxed_in": "r²SCAN", "before_relaxation": {"source": "a calculated one, made by putting other elements into a structure from the Materials Project or the Crystallography Open Database and relaxing it with the learned potential PET-OMat", "space_group": "P6_3mc", "cell": {"a": 4.054, "c": 12.008}, "sites": [["Sr", "2b", "1/3", "2/3", 0], ["Zn", "2a", 0, 0, 0.2178], ["O", "2a", 0, 0, 0.058], ["Se", "2b", "1/3", "2/3", 0.2973]]}}, "values": {"formation_energy_eV_per_atom": -2.006, "energy_above_hull_meV_per_atom": 0, "cohesive_energy_eV_per_atom": 4.16, "band_gap_eV": 2.64, "gap_is_direct": true, "least_direct_gap_eV": 2.64, "density_g_per_cm3": 4.98, "volume_Å3_per_atom": 20.66, "magnetic_order": "none", "dimensions_of_bonding": 3, "is_polar": true, "nearest_neighbours_Å": {"Zn–O": 1.89, "Sr–O": 2.42, "Zn–Se": 2.5}, "neighbours": {"Sr": "3 O at 2.42 Å and 3 Se at 3.33 Å [1 more Se at 3.52 Å]", "Zn": "1 O at 1.89 Å and 3 Se at 2.50 Å [ZnOSe₃ tetrahedron]", "O": "1 Zn at 1.89 Å and 3 Sr at 2.42 Å", "Se": "3 Zn at 2.50 Å and 3 Sr at 3.33 Å"}, "shortest_distances_of_other_pairs_Å": {"Sr–Zn": 3.47}, "lowest_mixture_of_other_formulas": [{"formula": "ZnO", "space_group": "P6_3mc", "share_of_atoms": 0.5, "formation_energy_eV_per_atom": -1.636, "structure_is_from": "the Materials Project"}, {"formula": "SrSe", "space_group": "Fm-3m", "share_of_atoms": 0.5, "formation_energy_eV_per_atom": -2.376, "structure_is_from": "the Materials Project"}], "energy_above_that_mixture_meV_per_atom": 0}, "notes_on_the_results": {"notes": ["Through its 3 O and 3 Se, Sr shares edges with 6 Sr and 3 Zn, and corners with 6 Zn. Through its 1 O and 3 Se, Zn shares edges with 3 Sr, and corners with 6 Sr and 6 Zn (Zn–Se–Zn 107°).", "The formation energy is relative to fcc Sr (ferromagnetic in r²SCAN, unlike the real metal; the moments lower that metal by about 8 meV per Sr atom), hcp Zn, O₂ molecules and trigonal Se.", "The relaxed crystal is itself among the listed phases, one from OQMD.", "No moments survive from a start with parallel spins.", "The band gap is direct, at Γ."]}, "run_times": {"relaxation_and_ground_state": ["r²SCAN single point, 2 runs (8 atoms): 15 s (72 k-points, spin-polarised) and 15 s (324 k-points) on 4 vCPUs (AMD EPYC).", "r²SCAN relaxation (8 atoms, 72 k-points, 5 steps): 12 s on 4 vCPUs (AMD EPYC).", "r²SCAN single point with band energies, 2 runs (8 atoms, 72 k-points): 9 s (bands at 3 k-points) and 16 s (bands at 48 k-points) on 4 vCPUs (AMD EPYC).", "Together these used 4.5 vCPU-minutes."]}}